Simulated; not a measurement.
{"formula": "YCu3V4O12", "space_group": "C2/m", "property": "relaxed structure and formation energy", "method": {"name": "r²SCAN+U (U = 1 eV on V)", "program": "dft", "known_error": "On oxides and halides with a U in our tests, it missed measured formation enthalpies by 0.03 eV per atom and volumes by 1% on average. Its competing phases and elements may have used any of our builds. Put on one zero, their energies agreed within 0.13 meV per atom in nine of ten, but about one magnetic run in fifty ended in another state."}, "notes": ["A learned potential took the relaxation's first steps, and DFT finished it. No distortion of lower symmetry was looked for, except any that an order of spins or orbitals brings, so the crystal may be unstable against one.", "The hull is built from a list of measured and predicted phases of these elements, in the same method. Most of those were relaxed by a learned potential and then loosely by DFT, which in a few left the potential's cell as it was.", "The energies of the metals with a U, and of O₂, F₂ and Cl₂, each have a shift that is fitted to measured formation enthalpies.", "The states at the Fermi level are averaged over about 0.1 eV.", "A label such as Cu1 counts that element's sites, in the structure's order.", "The crystal's structure is within 0.1 Å of space group Im-3.", "The formation energy is relative to hcp Y (ferromagnetic in r²SCAN, unlike the real metal; the moments lower that metal by about 40 meV per Y atom), fcc Cu, V's fitted energy and O₂'s fitted energy.", "Our list of phases has no other structure of this formula, so none was compared.", "r²SCAN binds monovalent Cu in oxides too weakly against divalent Cu and the metal, by about 0.1 eV for each Cu atom in our test against measurement. So it makes Cu₂O unstable against CuO and Cu, though the real one is stable.", "r²SCAN+U can choose the wrong magnetic order, or give one to a crystal that really has none.", "With a U, an order of the d orbitals can distort a crystal far more than it really does."], "caution": "Some of these results are doubtful; see the notes after them.", "values": {"formation_energy_eV_per_atom": -2.204, "energy_above_hull_meV_per_atom": 41, "band_gap_eV": 0.0, "states_at_fermi_level_per_eV_per_atom": 0.12, "unenhanced_sommerfeld_coefficient_mJ_per_K2_per_mol_of_atoms": 0.28, "density_g_per_cm3": 5.74, "volume_Å3_per_atom": 9.77, "magnetic_order": "ferrimagnetic", "kind_of_order_is_decided_in_this_method": true, "net_moment_μB_per_formula_unit": 2.0, "dimensions_of_bonding": 3, "is_polar": false, "nearest_neighbours_Å": {"V–O": 1.89, "Cu–O": 1.95, "Y–O": 2.53}, "neighbours": {"Y": "12 O (8 at 2.53, 2 at 2.54 and 2 at 2.56 Å) [YO₁₂ icosahedron]", "Cu1, Cu2 and Cu3": "8 O (4 at 1.95 to 1.98 and 4 at 2.76 to 2.79 Å) [CuO₄ square, angles 82 to 98°; 4 more O at 3.19 to 3.24 Å]", "V1 and V2": "6 O at 1.89 to 1.97 Å [VO₆ octahedron]", "O1, O2, O3 and O4": "2 V at 1.89 to 1.97 Å, 2 Cu (1 at 1.95 to 1.98 and 1 at 2.76 to 2.79 Å) and 1 Y at 2.53 to 2.56 Å"}, "shortest_distances_of_other_pairs_Å": {"Y–V": 3.16, "Cu–V": 3.16, "Y–Cu": 3.64, "Cu–Cu": 3.64, "V–V": 3.64}, "lowest_mixture_of_other_formulas": [{"formula": "VO2", "space_group": "P2_1/c", "share_of_atoms": 0.45, "formation_energy_eV_per_atom": -2.465, "structure_is_from": "our own calculations"}, {"formula": "YVO4", "space_group": "I4_1/amd", "share_of_atoms": 0.3, "formation_energy_eV_per_atom": -3.222, "structure_is_from": "the Materials Project"}, {"formula": "CuO", "space_group": "C2/c", "share_of_atoms": 0.2, "formation_energy_eV_per_atom": -0.845, "structure_is_from": "the Materials Project"}, {"formula": "Cu", "share_of_atoms": 0.05}], "energy_above_that_mixture_meV_per_atom": 41}, "structure": {"cell": {"a": 10.331, "b": 7.304, "c": 7.287, "beta": 134.69}, "sites": [["Y", "2a", 0, 0, 0], ["Cu", "2b", 0, 0.5, 0], ["Cu", "2c", 0, 0, 0.5], ["Cu", "2d", 0, 0.5, 0.5], ["V", "4e", 0.25, 0.25, 0], ["V", "4f", 0.25, 0.25, 0.5], ["O", "4i", 0.298, 0, 0.4789], ["O", "4i", 0.2995, 0, 0.1247], ["O", "8j", 0.0021, 0.1777, 0.2999], ["O", "8j", 0.178, 0.2964, 0.1725]], "relaxed_in": "r²SCAN+U (U = 1 eV on V)", "before_relaxation": {"source": "a calculated one from the Materials Cloud three-dimensional crystals database, as copied in the data set Massive Atomic Diversity", "space_group": "Im-3", "cell": {"a": 7.237}, "sites": [["Y", "2a", 0, 0, 0], ["Cu", "6b", 0, 0.5, 0.5], ["V", "8c", 0.25, 0.25, 0.25], ["O", "24g", 0, 0.182, 0.2954]]}}, "notes_on_the_results": {"notes": ["The crystal's relaxation began in space group Im-3 with 20 atoms in the primitive cell, and didn't keep that symmetry.", "Through its 12 O, Y shares faces with 8 V, edges with 6 Cu, and corners with 12 Cu. Through its 8 O, each Cu shares edges with 2 Y, 4 Cu and 8 V, and corners with 4 Y. Through its 6 O, each V shares faces with 2 Y, edges with 6 Cu, and corners with 6 V (V–O–V 140 to 143°).", "Occupations of the d shells' natural orbitals, out of 1 for each spin, with U = 1 eV on V: V1, majority 0.91, 0.35, 0.33, 0.31, 0.26 and minority 0.30, 0.28, 0.17 × 2, 0.12; V2, majority 0.91, 0.48, 0.33, 0.28, 0.26 and minority 0.28, 0.27, 0.16, 0.14, 0.12.", "The electrons with a U may settle in several states, and this is the lowest that a search found in this cell. The orbitals with a U have less symmetry than the starting structure, and the atoms were free to follow.", "The crystal comes out as a metal with its U, which suits insulators: a U favours moments, and an order of charges or orbitals that would open a gap can be missed."]}, "run_times": {"relaxation_and_ground_state": ["r²SCAN+U single point (20 atoms, 4×4×4 k-mesh, spin-polarised): 1.7 min on 4 vCPUs (AMD EPYC).", "r²SCAN+U single point, 3 runs (20 atoms, 180 k-points, spin-polarised, light settings): 65 s to 6.2 min each on 16 vCPUs (AMD EPYC), summing to 8.5 min.", "r²SCAN+U single point (20 atoms, 8×8×8 k-mesh, spin-polarised): 11 min on 32 vCPUs (Intel Xeon).", "r²SCAN+U search for the lowest filling of the orbitals, 3 runs (20 atoms, spin-polarised, light settings): from 3.0 min to 12 min (both of those: 16 k-points) on 4 vCPUs (AMD EPYC), summing to 21 min.", "r²SCAN+U single point, 50 runs: from 11 s (20 atoms, 180 k-points, light settings) to 8.9 min (40 atoms, 90 k-points, spin-polarised, light settings) on 16 vCPUs (AMD EPYC), summing to 2.0 h.", "r²SCAN+U single point, 6 runs (20 atoms, spin-polarised): from 8 s (3×3×3 k-mesh, light settings) to 40 s (4×4×4 k-mesh) on 4 vCPUs, summing to 2.8 min.", "r²SCAN+U relaxation, 3 runs (20 atoms, spin-polarised): from 7 s (192 k-points, 9 steps) to 12 s (6×6×6 k-mesh, 11 steps) on one H100 GPU, summing to 30 s.", "r²SCAN+U relaxation, 9 runs (20 atoms, spin-polarised): from 87 s (192 k-points, 6 steps) to 3.5 min (192 k-points, 10 steps) on 16 vCPUs (AMD EPYC), summing to 21 min.", "r²SCAN+U single point, with its SCF unconverged (20 atoms, 8×8×8 k-mesh, spin-polarised): 6.5 min on 16 vCPUs (AMD EPYC).", "r²SCAN+U single point with band energies (20 atoms, 500 k-points, bands at 364 k-points, spin-polarised): 6 s on one H100 GPU.", "r²SCAN+U single point with band energies (20 atoms, 500 k-points, bands at 25 k-points, spin-polarised): 45 s on 16 vCPUs (AMD EPYC).", "r²SCAN+U single point with band energies (20 atoms, 500 k-points, bands at 15 k-points, spin-polarised): 1.7 min on 4 vCPUs (Intel Xeon 6975P-C).", "Together these used 49 vCPU-hours and 36 s of an H100."]}}